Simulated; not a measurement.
{"formula": "Co2Ni", "space_group": "C2/m", "property": "plasma frequency and Fermi velocity", "method": {"name": "r²SCAN", "program": "The DFT code and BoltzTraP2 26.3.1", "known_error": "In our tests on 28 metals, its plasma frequencies missed the measured ones by 13% in the median and were mostly too high, most of all in the magnets Fe and FeSn, at 1.7 and 2.6 times the measured."}, "notes": ["BoltzTraP2 interpolated the bands from 2341 irreducible k-points. The sums over the Fermi surface are at 300 K, without spin–orbit coupling. The plasma frequency is Drude's, unscreened. All electrons are taken to have one mean free path λ, which isn't calculated. Correlations that make electrons heavier are left out.", "These are the figures of the magnetic order that is given, and can change much with that order.", "The remaining notes are on the crystal's structure and ground state.", "r²SCAN puts the magnetic metals Cr, Fe and Co too low in energy beside many of their compounds, so one that has been made can seem unstable, most of all where that element is among its competing phases.", "r²SCAN can give a metal moments that are too large, or that the real one lacks, and can choose the wrong order."], "structure": {"cell": {"a": 7.858, "b": 3.469, "c": 4.955, "beta": 108.91}, "sites": [["Co", "2a", 0, 0, 0], ["Co", "2c", 0, 0, 0.5], ["Co", "4i", 0.3338, 0, 0.1668], ["Ni", "4i", 0.3313, 0, 0.6644]], "relaxed_in": "r²SCAN", "starting_structure": "a calculated one from the Alexandria database"}, "values": {"plasma_frequency_eV": 6.63, "rms_fermi_velocity_1e5_m_per_s": 4.32, "resistivity_times_mean_free_path_1e-16_ohm_m2": 7.24, "lowest_plasma_frequency_eV": 6.55, "highest_plasma_frequency_eV": 6.71, "resistivity_times_mean_free_path_along_best_axis_1e-16_ohm_m2": 6.98, "resistivity_times_mean_free_path_along_worst_axis_1e-16_ohm_m2": 7.5, "spin_polarisation_of_current_percent": 66}, "ground_state": {"method": "r²SCAN", "program": "dft", "energy_above_hull_meV_per_atom": 23, "magnetic_order": "ferromagnetic"}, "notes_on_the_results": {"notes": ["The plasma frequency is 6.71 eV at 7° from [10−1], 6.63 at 20° from [101] and 6.55 along b, with a root mean square of 6.63.", "The resistivity times λ is 6.98 × 10⁻¹⁶ Ω m² along b, 7.24 along c and 7.50 normal to the bc plane, with a harmonic mean of 7.24.", "The mean plasma frequency is 6.04 eV for the majority spin and 2.73 eV for the minority spin, which add in squares. In these sums the two spins have 0.13 and 0.83 states per eV and atom, with root-mean-square velocities of 10.6 and 1.92 × 10⁵ m/s. With one relaxation time, the current's spin polarisation is 66%, in favour of the majority spin.", "The remaining notes are on the crystal's structure and ground state.", "Another structure of this formula, one from Alexandria in space group Cmcm, lies 8 meV per atom below the crystal."]}, "run_times": {"this_property": ["r²SCAN single point with band energies, 9 runs (6 atoms, 1,470 k-points, spin-polarised): from 12 s (bands at 413 k-points) to 27 s (bands at 349 k-points) on 16 vCPUs (AMD EPYC), summing to 3.2 min.", "BoltzTraP2, band interpolation and Boltzmann transport, 3 runs (6 atoms): from 22 s (14 bands, 349 irreducible k-points) to 50 s (15 bands, 2,341 irreducible k-points) on 4 vCPUs (AMD EPYC), summing to 94 s.", "Together these used 58 vCPU-minutes."]}}